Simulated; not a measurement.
{"formula": "Er2Fe17C3", "space_group": "R-3m", "property": "orbital make-up of the electronic states", "method": {"name": "r²SCAN, with Löwdin's projections of the states", "program": "our DFT code", "known_error": "In our tests on 61 crystals, our DFT code and VASP agreed within 0.05 eV on a centre and 1 point on a share nine times in ten, but another choice of orbitals often changes a share by 10 to 60% of itself, and typically moves a centre by 0.1 eV, or by 0.3 for an early metal's d and 0.7 for a metal's p."}, "notes": ["Our DFT code projects the states on free atoms' orbitals, made orthogonal by Löwdin's method, and our own script averages over energy, so counts and shares are approximate.", "A shell's centre is the mean energy of the middle 80% of its filled states, over all its element's atoms, and its marks are the means around their 10% and 90% points. Its count includes its share of the bonds, so a formally empty shell has one too.", "Energies are from the Fermi level, and states are counted down to −12 eV, or −17 for Er 5d and C 2p. A shell may have gaps between its marks, so its centre is a mean and needn't be a level. Weight in a distant band can pull a mark far out, and the centre too.", "Densities of states are of both spins, and are converged to about 5%, except beside narrow peaks and in dips. Those at the Fermi level are averaged over about 0.1 eV, so beside a steep edge they take in its tail.", "The rest of the states lies in shells that aren't named, such as most elements' outer s, or in no orbital, as between the atoms. Most metals' empty p shells aren't projected on, so their neighbours' counts and shares take in part of that weight.", "The d shell of Er is wide enough to take in part of the neighbours' states, so its weight in the filled states and at the Fermi level can be too high.", "The remaining notes are on the crystal's structure and ground state.", "Er is calculated as trivalent, with its 4f electrons held in the core, so their moment and levels are left out. Its PAW file is pslibrary's, regenerated with an added f projector that was set by agreement with VASP.", "r²SCAN puts the magnetic metals Cr, Fe and Co too low in energy beside many of their compounds, so one that has been made can seem unstable, most of all where that element is among its competing phases.", "r²SCAN can give a metal moments that are too large, or that the real one lacks, and can choose the wrong order."], "structure": {"cell": {"a": 8.672, "c": 12.529}, "sites": [["Er", "6c", 0, 0, 0.3408], ["Fe", "6c", 0, 0, 0.0965], ["Fe", "9d", 0.5, 0, 0.5], ["Fe", "18f", 0.2833, 0, 0], ["Fe", "18h", 0.1632, 0.8368, 0.1797], ["C", "9e", 0.5, 0, 0]], "relaxed_in": "r²SCAN", "starting_structure": "a calculated one from the Materials Project"}, "values": {"filled_shells": {"Er 5d": {"electrons_per_atom": 2.3, "centre_eV": -2.85, "lower_mark_eV": null, "upper_mark_eV": -0.5}, "Fe 3d": {"electrons_per_atom": 6.7, "centre_eV": -2.64, "lower_mark_eV": -4.7, "upper_mark_eV": -0.9}, "C 2p": {"electrons_per_atom": 3.5, "centre_eV": -4.58, "lower_mark_eV": -6.3, "upper_mark_eV": -1.4}}, "states_at_the_fermi_level_per_eV_per_atom": 0.52, "mean_states_per_eV_per_atom_in_ranges_from_the_fermi_level": {"−1.5 to 0 eV": 0.99, "−0.3 to 0 eV": 0.53, "0 to 0.3 eV": 0.48, "0 to 1.5 eV": 0.66}, "shares_at_the_fermi_level_percent": {"Fe 3d": 61, "C 2p": 16, "Er 5d": 9, "the rest": 14}, "states_at_the_fermi_level_per_eV_per_atom_of_its_element": {"Er 5d": 0.49, "Fe 3d": 0.41, "C 2p": 0.61}}, "ground_state": {"method": "r²SCAN", "program": "our DFT code", "energy_above_hull_meV_per_atom": 48, "magnetic_order_without_4f_moments": "ferromagnetic"}, "notes_on_the_results": {"notes": ["Part of Er 5d lies far down, among the s bands, which pull its lower mark down to −8.2 eV, so that isn't given as a value.", "Within 1.5 eV of the Fermi level the density of states, per eV and atom and averaged over about 0.1 eV, is highest (1.59) at −1.40 eV. Within 1.5 eV of the Fermi level it is lowest (0.47) at +0.25 eV."]}, "run_times": {"this_property": ["Our DFT code, r²SCAN single point with density of states (22 atoms, 6×6×6 k-mesh, 10×10×10 k-mesh for the density of states, spin-polarised): 2.3 min on 16 vCPUs (AMD EPYC)."]}}